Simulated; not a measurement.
{"formula": "RbC2O2", "space_group": "C2/m", "property": "band gap", "method": {"name": "HSE06, without phonons or spin–orbit coupling, but for the values that name the coupling", "program": "dft", "known_error": "In our tests on crystals other than halides to which it gave 4 to 6 eV, HSE06 missed 14 measured band gaps by 0.4 eV on average, nearly always too narrow, and 28 edges of absorption by as much, either way."}, "notes": ["HSE06's band edges were sought on its k-mesh, at points where the ground state's bands lie at or near their edges, and where its own levels pointed to a narrower gap. So a place that symmetry doesn't fix is usually taken from those bands, and is only rough.", "Coordinates of k are in the reciprocal axes of the conventional cell."], "values": {"band_gap_eV": 4.2, "gap_type": "indirect", "valence_top_at": "near k = (0, 0.41, 0.5)", "conduction_bottom_at": "zone-boundary point k = (1, 0, 0)", "least_direct_gap_eV": 4.32, "least_direct_gap_at": "zone-boundary point k = (0.5, 0.5, 0)", "band_gap_with_spin_orbit_eV": 4.2}, "structure": {"cell": {"a": 10.587, "b": 6.816, "c": 4.544, "beta": 92.59}, "sites": [["Rb", "4i", 0.1541, 0, 0.2942], ["C", "8j", 0.0508, 0.3918, 0.894], ["O", "8j", 0.1114, 0.26, 0.7706]], "relaxed_in": "r²SCAN", "starting_structure": "a calculated one from the Materials Project"}, "ground_state": {"method": "r²SCAN", "program": "dft", "energy_above_hull_meV_per_atom": 247, "band_gap_eV": 3.03, "magnetic_order": "none"}, "notes_on_the_results": {"notes": ["Spin–orbit coupling doesn't change the gap in r²SCAN on this structure, and so is taken not to change HSE06's."]}, "run_times": {"this_property": ["HSE06 single point with band energies (10 atoms, 36 k-points, bands at 5 k-points): 8 s on 16 vCPUs (AMD EPYC).", "r²SCAN+SOC single point with band energies (10 atoms, 60 k-points, with a search for the band edges over many further k-points): 9 s on 16 vCPUs (AMD EPYC).", "Together these used 4.5 vCPU-minutes.", "Of these, the runs added for a study of the band edges with spin–orbit coupling (methods run: r²SCAN+SOC) used 2.4 vCPU-minutes.", "A calculation may also rest on runs that weren't added for it."]}}